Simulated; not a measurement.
{"formula": "CaFeGe2O6", "space_group": "C2/c", "property": "altermagnetism and spin splitting", "method": {"name": "r²SCAN+U (U = 2.5 eV on Fe)", "program": "dft", "known_error": "Its classing of a given order agreed with a second analysis for all 137 antiferromagnets in our tests, so it is as sure as the calculated order and structure."}, "notes": ["The remaining notes are on the crystal's structure and ground state.", "In our tests on oxides, the gap in r²SCAN with a U missed measured ones by 0.5 eV on average, and was about as often too wide as too narrow.", "r²SCAN+U can choose the wrong magnetic order, or give one to a crystal that really has none."], "structure": {"cell": {"a": 10.188, "b": 9.056, "c": 5.434, "beta": 103.83}, "sites": [["Ca", "4e", 0, 0.1948, 0.25], ["Fe", "4e", 0, 0.588, 0.25], ["Ge", "8f", 0.2139, 0.0985, 0.7714], ["O", "8f", 0.1116, 0.4053, 0.142], ["O", "8f", 0.1323, 0.258, 0.652], ["O", "8f", 0.1427, 0.0332, 0.0234]], "relaxed_in": "r²SCAN+U (U = 2.5 eV on Fe)", "starting_structure": "a calculated one from the Materials Project"}, "values": {"is_altermagnet": false, "largest_spin_moment_within_a_sphere_μB": 3.48}, "measured": ["Measured: ordered moment 4.4 μB (for Fe, 4 K, neutron powder diffraction)."], "ground_state": {"method": "r²SCAN+U", "program": "dft", "energy_above_hull_meV_per_atom": 6, "magnetic_order": "antiferromagnetic"}, "notes_on_the_results": {"notes": ["In the calculated order, spins are parallel out to 5.43 Å, and opposed in all of the Fe–Fe pairs at 5.94 Å and in all at 6.82 Å. The real crystal's pattern can be another.", "It isn't an altermagnet, since a translation takes one spin's atoms to the other's, which makes the two spins' bands the same at every k-point. None of the orders that were searched is one."]}}